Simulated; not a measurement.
{"formula": "Ba3Zn2", "space_group": "P4/mbm", "property": "Bader charges", "method": {"name": "r²SCAN, with Bader's analysis of the density", "program": "our DFT code", "known_error": "In our tests on over 100 crystals, our DFT code's and VASP's mean charges of an element differed by 0.01 e in the median, and by about 0.3 e at most, in perchlorates, where our DFT code's match a calculation with all the electrons."}, "notes": ["Sites are numbered by element in the order of the structure's list, and are given only where an element's atoms differ by 0.05 e or more.", "A Bader charge is not an oxidation state: in a salt it's usually smaller, and in an alloy it also counts how the atoms share the space.", "Our own script averages the atoms' charges, and gives any maximum of the density on a bond between two like atoms of a non-metal or metalloid to those atoms.", "Electrons between the atoms, as in an electride, count as an atom's unless the density has a maximum there."], "caution": "The crystal's structure or ground state is in some doubt; see the notes after the results.", "values": {"mean_charges_e": {"Ba": 0.86, "Zn": -1.21}, "charges_of_unlike_sites_e": {"Ba1": 0.75, "Ba2": 0.91}, "mean_basin_volumes_Å3": {"Ba": 38.4, "Zn": 40.8}, "electrons_outside_the_atoms_per_formula_unit": 0.16}, "structure": {"cell": {"a": 8.472, "c": 5.583}, "sites": [["Ba", "2a", 0, 0, 0], ["Ba", "4h", 0.1655, 0.6655, 0.5], ["Zn", "4g", 0.395, 0.895, 0]], "relaxed_in": "r²SCAN", "starting_structure": "a guess, made by putting other elements into a known structure and scaling its cell"}, "ground_state": {"method": "r²SCAN", "program": "our DFT code", "energy_above_hull_meV_per_atom": 48, "magnetic_order": "ferrimagnetic", "kind_of_order_is_decided_in_this_method": false}, "notes_on_the_results": {"notes": ["The density has maxima away from the nuclei, whose 0.16 electrons per formula unit belong to no atom.", "The remaining notes are on the crystal's structure and ground state.", "The crystal's relaxation moved far from the starting structure.", "Another structure of this formula, one from Alexandria in space group P4/mmm, lies 12 meV per atom below the crystal.", "The magnetic order is undecided, since a rougher run with opposed spins, which are slight within the atomic spheres, ended near or below parallel spins and wasn't followed up. DFT often gives a metal weak moments that the real one lacks, so this one's may not be real."]}, "run_times": {"this_property": ["Our DFT code, r²SCAN single point with Bader charges (10 atoms, 250 k-points, spin-polarised): 2.3 min on 16 vCPUs (AMD EPYC)."]}}